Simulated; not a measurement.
{"formula": "FePdSbO6", "space_group": "P-31c", "property": "Bader charges", "method": {"name": "r²SCAN+U (U = 2.5 eV on Fe), with Bader's analysis of the density", "program": "our DFT code", "known_error": "In our tests on over 100 crystals, our DFT code's and VASP's mean charges of an element differed by 0.01 e in the median, and by about 0.3 e at most, in perchlorates, where our DFT code's match a calculation with all the electrons."}, "notes": ["A Bader charge is not an oxidation state: in a salt it's usually smaller, and in an alloy it also counts how the atoms share the space.", "Our own script averages the atoms' charges, and gives any maximum of the density on a bond between two like atoms of a non-metal or metalloid to those atoms.", "The values leave out spin–orbit coupling.", "The remaining notes are on the crystal's structure and ground state.", "In our tests on oxides, the gap in r²SCAN with a U missed measured ones by 0.5 eV on average, and was about as often too wide as too narrow.", "r²SCAN+U can choose the wrong magnetic order, or give one to a crystal that really has none."], "structure": {"cell": {"a": 5.09, "c": 8.726}, "sites": [["Fe", "2b", 0, 0, 0], ["Pd", "2c", "1/3", "2/3", 0.25], ["Sb", "2d", "2/3", "1/3", 0.25], ["O", "12i", 0.001, 0.3402, 0.6275]], "relaxed_in": "r²SCAN+U (U = 2.5 eV on Fe)", "starting_structure": "a calculated one from the Alexandria database"}, "values": {"mean_charges_e": {"Fe": 2.01, "Pd": 1.52, "Sb": 3.05, "O": -1.1}, "mean_basin_volumes_Å3": {"Fe": 8.0, "Pd": 10.7, "Sb": 8.9, "O": 11.7}}, "ground_state": {"method": "r²SCAN+U", "program": "our DFT code", "energy_above_hull_meV_per_atom": 60, "magnetic_order": "antiferromagnetic"}, "run_times": {"this_property": ["Our DFT code, r²SCAN+U single point with Bader charges (18 atoms, 320 k-points, spin-polarised): 30 s on 16 vCPUs (AMD EPYC)."]}}